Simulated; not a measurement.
{"formula": "Cu2CdSnSe2S2", "space_group": "C2", "property": "spin–orbit splittings at the band edges", "method": {"name": "r²SCAN with spin–orbit coupling", "program": "dft", "known_error": "In our tests on 11 semiconductors with no atom heavier than tellurium, r²SCAN's split-off energies were typically 5% under the measured ones (in Carrier and Wei, arXiv:cond-mat/0403409), while its gaps are usually too narrow, and its spin splittings have had only one test against measurement (Sakano et al., arXiv:1205.3005)."}, "notes": ["The bands, and so the gap, were made self-consistent with spin–orbit coupling, with no atom moved.", "Coordinates of k are in the reciprocal axes of the conventional cell.", "The remaining notes are on the crystal's structure and ground state.", "r²SCAN puts Cu's and Ag's filled d levels too high, so such a compound's gap is typically 0.6 to 1.1 eV too narrow, and can close."], "caution": "Some of these results are doubtful; see the notes after them.", "values": {"r²SCAN_gap_without_the_coupling_eV": 0.12, "r²SCAN_gap_with_the_coupling_eV": 0.12, "valence_top_at": "near k = (0.07, 0, −0.03)", "conduction_bottom_at": "near k = (0.01, 0, 0)", "valence_spin_splitting_meV": 12, "valence_spin_splitting_coefficient_α_eV_Å": 0.52, "conduction_spin_splitting_meV": 9, "conduction_spin_splitting_coefficient_α_eV_Å": 0.94}, "structure": {"cell": {"a": 12.514, "b": 5.706, "c": 5.722, "beta": 116.73}, "sites": [["Cu", "4c", 0.2497, 0, 0.7203], ["Cd", "2a", 0, 0.992, 0], ["Sn", "2b", 0, 0.5105, 0.5], ["Se", "4c", 0.143, 0.2598, 0.8858], ["S", "4c", 0.1374, 0.7453, 0.3945]], "relaxed_in": "r²SCAN", "starting_structure": "a calculated one from the Open Quantum Materials Database"}, "ground_state": {"method": "r²SCAN", "program": "dft", "energy_above_hull_meV_per_atom": 16, "magnetic_order": "none"}, "notes_on_the_results": {"notes": ["r²SCAN's gap with the coupling, 0.12 eV, is well under HSE06's with spin–orbit coupling, 0.83, which can make the spin splittings many times too large.", "Without the coupling, the valence edge at Γ has three levels within 20 meV. With it, the second pair of levels there lies 16 meV lower than the first, and the third 42 meV lower. The closest fit to one threefold level has a split-off energy of 31 meV. That doesn't count as a value, since unrelated levels can fit so small an energy by chance.", "Without the coupling, the conduction edge isn't a threefold level that lies clear of the other bands, so it gets no split-off energy.", "Spins at the valence edge: the band's two branches lie 12 meV apart. The edge lies 0.040 Å⁻¹ from Γ, where time reversal makes them meet, and 2.0 meV higher than the band there. Near Γ they part by 2αk, with a linear coefficient α of 0.52 eV Å along [1 0 3], 0.20 along [0 1 0], and 0.10 at right angles to both. The edge's offset is partly in a direction with less splitting, and parts the levels only as 0.009 Å⁻¹ would at the largest α. The spins mix Rashba's pattern with a radial one. Their component along any one axis makes up at most 80% of their squared length, with each direction of k weighted by its splitting squared. Rashba's pattern makes up 38% of the spins' squared length, with the same weights.", "Spins at the conduction edge: the band's two branches lie 9.5 meV apart. The edge lies 0.005 Å⁻¹ from Γ, where time reversal makes them meet, and 1.4 meV lower than the band there. Near Γ they part by 2αk, with a linear coefficient α of 0.94 eV Å along [1 0 −1] and 0.52 across it. The spins mix Rashba's pattern with Dresselhaus's. Their component along any one axis makes up at most 63% of their squared length, with each direction of k weighted by its splitting squared. Rashba's pattern makes up 67% of the spins' squared length, with the same weights."]}, "run_times": {"this_property": ["r²SCAN+SOC single point with band energies (8 atoms, 75 k-points, with a search for the band edges over many further k-points): 33 s on 16 vCPUs (AMD EPYC)."]}}